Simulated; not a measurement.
{"formula": "PbSO3", "space_group": "P2_1/m", "property": "phonon spectrum", "method": {"name": "harmonic phonons by finite displacements in r²SCAN", "program": "The DFT code for the forces and phonopy 4.13 for the interpolation, with our own scripts for the force constants and sums", "known_error": "In our tests of r²SCAN on insulators without moments, the highest optical frequency at Γ, without any longitudinal shift, was typically 1.3% from the measured one (91 crystals) and the entropy at 298 K 1.2% (62), with nine in ten within about 6 and 4%, but one soft polar mode was 30% too low."}, "notes": ["The force constants are from frozen waves at 10 distinct wavevectors, on a superlattice that is at least 13 Å across.", "The LO–TO splitting is from Born charges and ε∞ found by perturbation theory with r²SCAN.", "The optical frequencies at Γ are without the shift of the longitudinal modes.", "The sums over the modes are given whether or not the crystal survives to each temperature, and leave out anharmonicity and thermal expansion.", "An instability between the calculated wavevectors could be missed, as could a weak one to a uniform strain.", "The Debye temperature is that of a Debye spectrum with the same mean frequency, and can lie far from the usual one, which rests on the sound waves.", "The dispersion's lines are in the reciprocal axes of the conventional cell, and run from Γ up to the wave that doubles the primitive cell. A point with * is interpolated, which is least sure for the lowest branches, and can make a real mode imaginary. At ζ = 0 the longitudinal modes have their shift for that direction.", "Wavevectors q are in the reciprocal axes of the conventional cell.", "The vibrations are calculated without spin–orbit coupling, which can shift them with such heavy atoms.", "The remaining notes are on the crystal's structure and ground state.", "The gap in r²SCAN is typically 20 to 30% too narrow, by our tests.", "With spin–orbit coupling a gap in r²SCAN is usually too narrow, so it needn't be nearer the real one than the gap without."], "values": {"has_imaginary_modes": false, "highest_frequency_cm-1": 1003, "optical_frequencies_at_gamma_cm-1": [50, 52, 66, 67, 88, 93, 94, 117, 138, 140, 145, 166, 193, 198, 212, 466, 468, 469, 485, 620, 621, 853, 880, 898, 901, 928, 937], "highest_longitudinal_frequency_at_gamma_cm-1": 1003, "frequencies_at_zone_boundary_cm-1": {"q = (0, 0, 1/2)": [36, 37, 38, 45, 76, 77, 79, 89, 100, 103, 122, 148, 151, 165, 170, 201, 211, 215, 463, 468, 473, 480, 627, 633, 857, 877, 911, 917, 935, 954], "q = (1/2, 0, 1/2)": [36, 47, 47, 54, 76, 101, 106, 107, 116, 125, 138, 150, 171, 172, 179, 193, 198, 240, 451, 457, 477, 485, 624, 631, 872, 883, 898, 919, 943, 953], "q = (1/2, 0, 0)": [37, 44, 47, 55, 87, 90, 100, 108, 131, 136, 151, 155, 175, 180, 184, 191, 204, 204, 451, 457, 469, 477, 624, 631, 875, 880, 901, 914, 945, 981], "q = (0, 1/2, 1/2)": [38, 38, 44, 44, 101, 101, 121, 121, 129, 129, 160, 160, 172, 172, 190, 190, 212, 212, 462, 462, 465, 465, 627, 627, 885, 885, 921, 921, 956, 956], "q = (0, 1/2, 0)": [44, 44, 49, 49, 81, 81, 100, 100, 127, 127, 147, 147, 166, 166, 209, 209, 210, 210, 460, 460, 477, 477, 622, 622, 893, 893, 920, 920, 947, 947], "q = (1/2, 1/2, 0)": [44, 44, 58, 58, 67, 67, 123, 123, 143, 143, 145, 145, 160, 160, 179, 179, 194, 194, 467, 467, 489, 489, 622, 622, 879, 879, 907, 907, 947, 947], "q = (1/2, 1/2, 1/2)": [46, 46, 53, 53, 66, 66, 114, 114, 126, 126, 148, 148, 156, 156, 181, 181, 208, 208, 475, 475, 488, 488, 621, 621, 885, 885, 895, 895, 941, 941]}, "dispersion_cm-1": {"(ζ, 0, 0)": {"ζ = 0": [0, 0, 0, 50, 52, 66, 67, 91, 94, 117, 138, 140, 145, 166, 187, 193, 198, 243, 466, 468, 469, 494, 621, 621, 853, 880, 898, 927, 937, 997], "ζ = 1/4*": [26, 31, 49, 58, 74, 78, 79, 100, 108, 133, 149, 149, 155, 171, 180, 196, 197, 228, 458, 464, 469, 484, 623, 627, 862, 882, 899, 923, 940, 987], "ζ = 1/2": [37, 44, 47, 55, 87, 90, 100, 108, 131, 136, 151, 155, 175, 180, 184, 191, 204, 204, 451, 457, 469, 477, 624, 631, 875, 880, 901, 914, 945, 981]}, "(0, ζ, 0)": {"ζ = 0": [0, 0, 0, 50, 52, 67, 88, 93, 94, 117, 137, 140, 145, 159, 193, 198, 212, 213, 466, 468, 479, 485, 620, 621, 880, 898, 901, 928, 937, 956], "ζ = 1/4*": [22, 29, 47, 61, 62, 70, 94, 106, 113, 119, 125, 156, 157, 162, 199, 202, 210, 212, 461, 463, 479, 483, 619, 623, 888, 897, 906, 932, 935, 952], "ζ = 1/2": [44, 44, 49, 49, 81, 81, 100, 100, 127, 127, 147, 147, 166, 166, 209, 209, 210, 210, 460, 460, 477, 477, 622, 622, 893, 893, 920, 920, 947, 947]}, "(0, 0, ζ)": {"ζ = 0": [0, 0, 0, 50, 52, 66, 67, 92, 94, 117, 138, 140, 145, 166, 193, 198, 205, 212, 466, 468, 469, 494, 621, 636, 853, 880, 898, 919, 937, 955], "ζ = 1/4*": [19, 23, 48, 48, 53, 70, 74, 93, 94, 110, 129, 145, 152, 155, 184, 203, 209, 212, 464, 467, 472, 487, 624, 635, 855, 879, 904, 918, 936, 955], "ζ = 1/2": [36, 37, 38, 45, 76, 77, 79, 89, 100, 103, 122, 148, 151, 165, 170, 201, 211, 215, 463, 468, 473, 480, 627, 633, 857, 877, 911, 917, 935, 954]}}, "density_of_states": {"bin_width_cm-1": 100, "percent_of_modes": [22, 32, 6, 0, 13, 0, 7, 0, 8, 12, 0]}, "mean_frequency_cm-1": 361, "mean_frequency_by_element_cm-1": {"Pb": 63, "S": 498, "O": 415}, "debye_temperature_of_the_mean_frequency_K": 692, "widest_gap_cm-1": 210, "branch_groups": [{"branches": 18, "range_cm-1": [0, 244], "kinetic_energy_percent": {"O": 52, "Pb": 33, "S": 15}}, {"branches": 4, "range_cm-1": [451, 499], "kinetic_energy_percent": {"O": 86, "S": 14}}, {"branches": 2, "range_cm-1": [619, 643], "kinetic_energy_percent": {"O": 67, "S": 33}}, {"branches": 6, "range_cm-1": [853, 1003], "kinetic_energy_percent": {"O": 64, "S": 36}}], "zero_point_energy_meV_per_atom": 67.1, "vibrational_free_energy_meV_per_atom": {"50 K": 66, "100 K": 62, "200 K": 46, "298 K": 22, "600 K": -87, "1000 K": -287}, "vibrational_entropy_J_per_K_mol_atoms": {"50 K": 4.3, "100 K": 10.6, "200 K": 20.1, "298 K": 27.1, "600 K": 41.6, "1000 K": 53.6}, "isochoric_heat_capacity_J_per_K_mol_atoms": {"50 K": 6.6, "100 K": 11.5, "200 K": 15.9, "298 K": 18.7, "600 K": 22.6, "1000 K": 24.0}, "isochoric_specific_heat_at_298_K_J_per_g_K": 0.325, "mean_on_site_force_constant_N_per_m": {"Pb": 66, "S": 694, "O": 250}, "rms_displacement_along_one_axis_at_298_K_Å": {"Pb": 0.123, "S": 0.097, "O": 0.127}, "rms_displacement_along_one_axis_at_0_K_Å": {"Pb": 0.04, "S": 0.048, "O": 0.068}, "rms_displacement_by_axis_at_298_K_Å": {"Pb": {"a": 0.12, "b": 0.13, "c": 0.121}, "S": {"a": 0.091, "b": 0.105, "c": 0.096}, "O": {"a": 0.118, "b": 0.127, "c": 0.137}}}, "measured": ["Measured: highest zone-centre phonon 935 cm⁻¹ (Raman)."], "structure": {"cell": {"a": 4.514, "b": 5.345, "c": 6.351, "beta": 105.86}, "sites": [["Pb", "2e", 0.1439, 0.25, 0.2777], ["S", "2e", 0.412, 0.25, 0.8262], ["O", "2e", 0.7625, 0.25, 0.8665], ["O", "4f", 0.301, 0.0243, 0.6743]], "relaxed_in": "r²SCAN", "starting_structure": "a measured one from the Crystallography Open Database"}, "ground_state": {"method": "r²SCAN", "program": "dft", "energy_above_hull_meV_per_atom": 100, "magnetic_order": "none"}, "notes_on_the_results": {"notes": ["The zone's boundary is listed only where a wave doubles the cell. The softest mode there has 94% of its kinetic energy on Pb, and moves the atoms mostly along a. Pb moves furthest."]}, "run_times": {"this_property": ["r²SCAN single point, 19 runs (10 atoms, 128 k-points): 13 to 46 s each on 4 vCPUs, summing to 8.9 min.", "r²SCAN single point, 89 runs: from 8 s (20 atoms, 64 k-points) to 26 s (40 atoms, 32 k-points) on 16 vCPUs, summing to 20 min.", "r²SCAN DFPT permittivity and Born charges with their ground state (10 atoms, 60 k-points, further k-points of its own for the field's response): 9 s on 16 vCPUs (AMD EPYC).", "phonopy, phonon spectrum and thermal properties from given force constants (10 atoms): 3 s on 4 vCPUs (AMD EPYC).", "phonopy, phonon density of states from given force constants (10 atoms): 2 s on 4 vCPUs (AMD EPYC).", "phonopy, phonon dispersion from given force constants (10 atoms): 2 s on 4 vCPUs (AMD EPYC).", "Together these used 6.0 vCPU-hours."]}}